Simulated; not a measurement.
{"formula": "Ba4IrO6", "space_group": "R-3c", "property": "shifts of the vibrations at Γ with pressure", "method": {"name": "harmonic modes at Γ, from force constants by displacements in r²SCAN, in cells with 1% less and more volume, with the shape and atoms relaxed, in the same magnetic order", "program": "The DFT code, with our own scripts for the modes and their slopes", "known_error": "We haven't tested a magnet's slopes against measurement, but in 14 insulators without moments, half of 62 measured slopes, all under 10 cm⁻¹ per GPa, were met within 0.4."}, "notes": ["A Grüneisen parameter is −d ln ν/d ln V, and a slope is that times the frequency over the bulk modulus, both at zero pressure and 0 K.", "In our tests, two codes' Grüneisen parameters differed by up to 0.15 for lines above 170 cm⁻¹, and mostly by up to 0.4 for those from 90 to 150, and none under 90 was compared. For a line near 90 cm⁻¹ that pressure softens fast, they were −5.9 and −4.4.", "Polar modes are taken at their transverse frequencies.", "The magnetic order lowers the symmetry, and so splits some lines. Their means are given.", "The values leave out spin–orbit coupling.", "The remaining notes are on the crystal's structure and ground state.", "The magnetic orders were compared without spin–orbit coupling, which is strong on Ir, and can change which is lowest.", "r²SCAN can choose the wrong magnetic order, or give one to a crystal that really has none."], "caution": "The crystal's structure or ground state is in some doubt; see the notes after the results.", "structure": {"cell": {"a": 10.257, "c": 12.625}, "sites": [["Ba", "6a", 0, 0, 0.25], ["Ba", "18e", 0.3674, 0, 0.25], ["Ir", "6b", 0, 0, 0], ["O", "36f", 0.0219, 0.1764, 0.4065]], "relaxed_in": "r²SCAN", "starting_structure": "a calculated one from the Materials Project"}, "values": {"highest_mode_slope_cm-1_per_GPa": 5.0, "highest_mode_gruneisen_parameter": 0.82, "least_gruneisen_parameter_of_modes_from_50_cm-1": 0.47, "modes": [{"frequency_cm-1": 56, "symmetry": "Eg", "allowed_in": "Raman", "gruneisen_parameter": 0.6, "slope_cm-1_per_GPa": 0.4, "kinetic_energy_and_motion": "Ba 92%"}, {"frequency_cm-1": 78, "symmetry": "Eu", "allowed_in": "infrared", "gruneisen_parameter": 2.4, "slope_cm-1_per_GPa": 2.1, "kinetic_energy_and_motion": "Ba 90%"}, {"frequency_cm-1": 81, "symmetry": "A1g", "allowed_in": "Raman", "gruneisen_parameter": 2.8, "slope_cm-1_per_GPa": 2.6, "kinetic_energy_and_motion": "Ba 99%"}, {"frequency_cm-1": 81, "symmetry": "Eg", "allowed_in": "Raman", "gruneisen_parameter": 3.0, "slope_cm-1_per_GPa": 2.8, "kinetic_energy_and_motion": "Ba 99%"}, {"frequency_cm-1": 81, "symmetry": "A2g", "allowed_in": "neither Raman nor infrared", "gruneisen_parameter": 2.4, "slope_cm-1_per_GPa": 2.2, "kinetic_energy_and_motion": "Ba 99%"}, {"frequency_cm-1": 91, "symmetry": "A2u", "allowed_in": "infrared", "gruneisen_parameter": 1.9, "slope_cm-1_per_GPa": 1.9, "kinetic_energy_and_motion": "Ba 71%, Ir 24%"}, {"frequency_cm-1": 94, "symmetry": "A2u", "allowed_in": "infrared", "gruneisen_parameter": 3.2, "slope_cm-1_per_GPa": 3.4, "kinetic_energy_and_motion": "Ba 96%"}, {"frequency_cm-1": 95, "symmetry": "Eu", "allowed_in": "infrared", "gruneisen_parameter": 1.4, "slope_cm-1_per_GPa": 1.5, "kinetic_energy_and_motion": "Ba 67%, Ir 25%"}, {"frequency_cm-1": 114, "symmetry": "A2g", "allowed_in": "neither Raman nor infrared", "gruneisen_parameter": 1.4, "slope_cm-1_per_GPa": 1.8, "kinetic_energy_and_motion": "Ba 97%"}, {"frequency_cm-1": 115, "symmetry": "Eu", "allowed_in": "infrared", "gruneisen_parameter": 0.7, "slope_cm-1_per_GPa": 0.9, "kinetic_energy_and_motion": "Ir 65%, Ba 19%, O 16%; shifts IrO₆ groups"}, {"frequency_cm-1": 115, "symmetry": "Eg", "allowed_in": "Raman", "gruneisen_parameter": 1.8, "slope_cm-1_per_GPa": 2.3, "kinetic_energy_and_motion": "Ba 99%"}, {"frequency_cm-1": 118, "symmetry": "A1u", "allowed_in": "neither Raman nor infrared", "gruneisen_parameter": 1.8, "slope_cm-1_per_GPa": 2.4, "kinetic_energy_and_motion": "Ba 99%"}, {"frequency_cm-1": 122, "symmetry": "Eu", "allowed_in": "infrared", "gruneisen_parameter": 1.7, "slope_cm-1_per_GPa": 2.3, "kinetic_energy_and_motion": "Ba 82%"}, {"frequency_cm-1": 132, "symmetry": "A1u", "allowed_in": "neither Raman nor infrared", "gruneisen_parameter": 1.3, "slope_cm-1_per_GPa": 1.9, "kinetic_energy_and_motion": "Ir 82%, O 18%; shifts IrO₆ groups"}, {"frequency_cm-1": 136, "symmetry": "Eg", "allowed_in": "Raman", "gruneisen_parameter": 1.5, "slope_cm-1_per_GPa": 2.3, "kinetic_energy_and_motion": "Ba 99%"}, {"frequency_cm-1": 139, "symmetry": "Eu", "allowed_in": "infrared", "gruneisen_parameter": 2.4, "slope_cm-1_per_GPa": 3.8, "kinetic_energy_and_motion": "Ba 72%, Ir 17%"}, {"frequency_cm-1": 166, "symmetry": "A2g", "allowed_in": "neither Raman nor infrared", "gruneisen_parameter": 1.3, "slope_cm-1_per_GPa": 2.4, "kinetic_energy_and_motion": "Ba 96%"}, {"frequency_cm-1": 167, "symmetry": "A2u", "allowed_in": "infrared", "gruneisen_parameter": 1.6, "slope_cm-1_per_GPa": 3.0, "kinetic_energy_and_motion": "Ba 63%, Ir 25%"}, {"frequency_cm-1": 181, "symmetry": "A2g", "allowed_in": "neither Raman nor infrared", "gruneisen_parameter": 2.21, "slope_cm-1_per_GPa": 4.6, "kinetic_energy_and_motion": "O 97%; turns IrO₆ groups"}, {"frequency_cm-1": 205, "symmetry": "A1g", "allowed_in": "Raman", "gruneisen_parameter": 2.55, "slope_cm-1_per_GPa": 6.0, "kinetic_energy_and_motion": "O 99%; turns IrO₆ groups"}, {"frequency_cm-1": 230, "symmetry": "Eg", "allowed_in": "Raman", "gruneisen_parameter": 1.64, "slope_cm-1_per_GPa": 4.3, "kinetic_energy_and_motion": "O 98%; turns IrO₆ groups"}, {"frequency_cm-1": 259, "symmetry": "Eg", "allowed_in": "Raman", "gruneisen_parameter": 1.6, "slope_cm-1_per_GPa": 4.8, "kinetic_energy_and_motion": "O 96%; turns IrO₆ groups"}, {"frequency_cm-1": 263, "symmetry": "A2u", "allowed_in": "infrared", "gruneisen_parameter": 1.15, "slope_cm-1_per_GPa": 3.5, "kinetic_energy_and_motion": "O 99%; bends IrO₆ groups"}, {"frequency_cm-1": 286, "symmetry": "Eu", "allowed_in": "infrared", "gruneisen_parameter": 0.95, "slope_cm-1_per_GPa": 3.1, "kinetic_energy_and_motion": "O 85%; bends IrO₆ groups"}, {"frequency_cm-1": 287, "symmetry": "A1u", "allowed_in": "neither Raman nor infrared", "gruneisen_parameter": 1.23, "slope_cm-1_per_GPa": 4.0, "kinetic_energy_and_motion": "O 100%; bends IrO₆ groups"}, {"frequency_cm-1": 310, "symmetry": "Eu", "allowed_in": "infrared", "gruneisen_parameter": 0.96, "slope_cm-1_per_GPa": 3.4, "kinetic_energy_and_motion": "O 93%; bends IrO₆ groups"}, {"frequency_cm-1": 311, "symmetry": "Eg", "allowed_in": "Raman", "gruneisen_parameter": 1.21, "slope_cm-1_per_GPa": 4.3, "kinetic_energy_and_motion": "O 97%; bends IrO₆ groups"}, {"frequency_cm-1": 340, "symmetry": "A2g", "allowed_in": "neither Raman nor infrared", "gruneisen_parameter": 1.14, "slope_cm-1_per_GPa": 4.5, "kinetic_energy_and_motion": "O 95%; bends IrO₆ groups"}, {"frequency_cm-1": 349, "symmetry": "Eu", "allowed_in": "infrared", "gruneisen_parameter": 1.26, "slope_cm-1_per_GPa": 5.0, "kinetic_energy_and_motion": "O 98%; bends IrO₆ groups"}, {"frequency_cm-1": 352, "symmetry": "Eg", "allowed_in": "Raman", "gruneisen_parameter": 0.9, "slope_cm-1_per_GPa": 3.6, "kinetic_energy_and_motion": "O 100%; bends IrO₆ groups"}, {"frequency_cm-1": 356, "symmetry": "A2u", "allowed_in": "infrared", "gruneisen_parameter": 1.08, "slope_cm-1_per_GPa": 4.4, "kinetic_energy_and_motion": "O 82%, Ir 17%; bends IrO₆ groups"}, {"frequency_cm-1": 363, "symmetry": "Eu", "allowed_in": "infrared", "gruneisen_parameter": 1.26, "slope_cm-1_per_GPa": 5.2, "kinetic_energy_and_motion": "O 96%; stretches Ir–O antisymmetrically"}, {"frequency_cm-1": 385, "symmetry": "A2u", "allowed_in": "infrared", "gruneisen_parameter": 1.35, "slope_cm-1_per_GPa": 6.0, "kinetic_energy_and_motion": "O 90%; stretches Ir–O antisymmetrically"}, {"frequency_cm-1": 402, "symmetry": "Eu", "allowed_in": "infrared", "gruneisen_parameter": 1.12, "slope_cm-1_per_GPa": 5.2, "kinetic_energy_and_motion": "O 84%, Ir 15%"}, {"frequency_cm-1": 415, "symmetry": "Eg", "allowed_in": "Raman", "gruneisen_parameter": 0.79, "slope_cm-1_per_GPa": 3.8, "kinetic_energy_and_motion": "O 100%; stretches Ir–O antisymmetrically"}, {"frequency_cm-1": 415, "symmetry": "A1u", "allowed_in": "neither Raman nor infrared", "gruneisen_parameter": 1.04, "slope_cm-1_per_GPa": 4.9, "kinetic_energy_and_motion": "O 83%, Ir 17%; stretches Ir–O antisymmetrically"}, {"frequency_cm-1": 417, "symmetry": "A1g", "allowed_in": "Raman", "gruneisen_parameter": 0.94, "slope_cm-1_per_GPa": 4.5, "kinetic_energy_and_motion": "O 100%; bends IrO₆ groups"}, {"frequency_cm-1": 443, "symmetry": "Eg", "allowed_in": "Raman", "gruneisen_parameter": 0.81, "slope_cm-1_per_GPa": 4.1, "kinetic_energy_and_motion": "O 99%; stretches Ir–O antisymmetrically"}, {"frequency_cm-1": 450, "symmetry": "A1u", "allowed_in": "neither Raman nor infrared", "gruneisen_parameter": 1.06, "slope_cm-1_per_GPa": 5.5, "kinetic_energy_and_motion": "O 100%; bends IrO₆ groups"}, {"frequency_cm-1": 458, "symmetry": "Eu", "allowed_in": "infrared", "gruneisen_parameter": 1.04, "slope_cm-1_per_GPa": 5.5, "kinetic_energy_and_motion": "O 90%; stretches Ir–O antisymmetrically"}, {"frequency_cm-1": 487, "symmetry": "A2g", "allowed_in": "neither Raman nor infrared", "gruneisen_parameter": 0.47, "slope_cm-1_per_GPa": 2.6, "kinetic_energy_and_motion": "O 100%; stretches Ir–O symmetrically"}, {"frequency_cm-1": 536, "symmetry": "A1g", "allowed_in": "Raman", "gruneisen_parameter": 0.82, "slope_cm-1_per_GPa": 5.0, "kinetic_energy_and_motion": "O 100%; stretches Ir–O symmetrically"}], "bulk_modulus_GPa": 87, "percent_change_of_axes_for_1_percent_of_volume": {"a": 0.37, "c": 0.26}}, "ground_state": {"method": "r²SCAN", "program": "dft", "energy_above_hull_meV_per_atom": 0, "magnetic_order": "antiferromagnetic"}, "notes_on_the_results": {"notes": ["A separate calculation of its harmonic spectrum, by frozen waves, found no imaginary mode at its own wavevectors.", "The remaining notes are on the crystal's structure and ground state.", "A distortion to a lower symmetry strains the crystal by up to 0.7% and shifts atoms by up to 0.04 Å, which is averaged out in the structure that is given.", "The ground state's band edges weren't searched for again with spin–orbit coupling, so its gap with that may be too wide.", "Without a U, the gap in r²SCAN of a compound with moments on an open d shell can be several times too narrow."]}, "run_times": {"this_property": ["r²SCAN relaxation in a fixed cell, 9 runs (44 atoms, 54 k-points, spin-polarised): from 39 s (1 step) to 1.7 min (5 steps) on 16 vCPUs (AMD EPYC), summing to 11 min.", "r²SCAN finite-difference Γ-point phonons with their ground state, 3 runs (44 atoms, 54 k-points, spin-polarised): 42 to 44 min each on 16 vCPUs (AMD EPYC), summing to 2.2 h.", "Together these used 38 vCPU-hours."]}}